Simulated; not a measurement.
{"formula": "Pt4CuSn", "space_group": "C2/m", "property": "Mössbauer parameters", "of": {"nucleus": "119Sn"}, "method": {"name": "r²SCAN", "program": "dft", "known_error": "In our tests its isomer shifts missed 27 measured ones by 0.12 mm/s on average, and its splittings were typically a quarter off, and too large for tin(II)."}, "notes": ["The parameters are for atoms at rest. Velocities are for the γ ray of 23.87 keV. The splitting has the sign of eQVzz, for the excited level's tabulated quadrupole moment Q of −132 mb (Stone, IAEA, INDC(NDS)-0833, 2021).", "The isomer shift is against CaSnO₃ or SnO₂, from the density at the nucleus by a straight line that is fitted to the measured shifts of 27 sites. How well it ranks similar crystals hasn't been tested.", "Spin–orbit coupling is left out, which can move the gradients at and beside Pt and Sn. In our tests it moved some heavy elements' by next to nothing, and Bi's in Bi₂Se₃ by over half."], "structure": {"cell": {"a": 4.478, "b": 9.629, "c": 4.436, "beta": 102.16}, "sites": [["Pt", "4g", 0, 0.3383, 0], ["Pt", "4h", 0, 0.1567, 0.5], ["Cu", "2a", 0, 0, 0], ["Sn", "2d", 0, 0.5, 0.5]], "relaxed_in": "r²SCAN", "starting_structure": "a calculated one from the Alexandria database"}, "values": {"sites": {"Sn": {"isomer_shift_mm_per_s": 1.19, "quadrupole_splitting_mm_per_s": 0.45, "Vzz_1e21_V_per_m2": -5.16, "asymmetry": 0.55, "Vzz_axis": "at 51° to its shortest bond (to Pt)"}}}, "ground_state": {"method": "r²SCAN", "program": "dft", "energy_above_hull_meV_per_atom": 90, "magnetic_order": "none"}, "notes_on_the_results": {"notes": ["By Löwdin's projections, Sn's valence shell holds 1.33 s and 2.80 p electrons, of which the p orbital along the axis of Vzz holds 0.96 electrons, and the two across it 0.92 each on average. These counts move charge from anions to cations, so they compare only between sites with like neighbours, and to about 0.03 electron. In our tests an imbalance of under 0.2 electron followed the gradient poorly. In a few test crystals an s electron was worth about +3.6 mm/s of shift, and a p electron −0.4."]}, "run_times": {"this_property": ["r²SCAN single point with electric field gradients, 2 runs (6 atoms): 24 s (4,320 k-points) and 34 s (2,100 k-points) on 16 vCPUs.", "r²SCAN single point (6 atoms, 972 k-points): 49 s on 4 vCPUs (Intel Xeon).", "Together these used 19 vCPU-minutes."]}}